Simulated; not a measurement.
{"formula": "Ti2VNi", "space_group": "P4/mmm", "property": "optical response and colour of a metal", "method": {"name": "r²SCAN", "program": "dft", "known_error": "In our tests on 21 metals, its reflectance near 633 nm missed the measured one by 4 percentage points in the median, but by 19 to 28 in copper, TiN and AuAl₂, and in an earlier test by 38 in VN."}, "notes": ["The spectrum is that of independent particles, without local fields or spin–orbit coupling. The free electrons' damping isn't calculated, but taken as 0.1 eV. The transitions between bands are smeared by 0.1 eV, and their lifetimes, which would smooth peaks and dips, are left out.", "A reflectance is a flat surface's at normal incidence, and the colour is that of its mirror reflection in daylight. They and ε are means over polarisations. The film is free-standing and has that mean ε, and the sunlight is AM1.5G. The sphere is far smaller than the wavelength, and a value for a range is a mean over photon energy. The dip is the lowest clear local minimum from 390 to 750 nm, and its place is only rough.", "These are the figures of the magnetic order that is given, and can change much with that order. The plasma energy and colour can be far off if the moments are false.", "The lowest plasmon is taken as the first energy at which ε₁ rises through zero with an ε₂ under 2, or under 5 if that zero is sharp. The strongest peak of energy loss can lie far higher. Over 8 eV ε₁ often grazes zero, so the plasmon can be many eV wide, and another zero could have counted. Its energy hasn't been tested against measurement.", "The remaining notes are on the crystal's structure and ground state.", "A non-collinear magnetic order, of which none was calculated, may be lower.", "r²SCAN can give a metal moments that are too large, or that the real one lacks, and can choose the wrong order."], "structure": {"cell": {"a": 3.058, "c": 6.151}, "sites": [["Ti", "2g", 0, 0, 0.2599], ["V", "1c", 0.5, 0.5, 0], ["Ni", "1d", 0.5, 0.5, 0.5]], "relaxed_in": "r²SCAN", "starting_structure": "a calculated one from the Alexandria database"}, "values": {"unscreened_plasma_energy_of_free_electrons_eV": 2.99, "least_unscreened_plasma_energy_over_polarisations_eV": 2.76, "polarisation_of_plasmon_and_onset": "across c", "lowest_plasmon_eV": 15.61, "interband_onset_eV": null, "reflectance_percent": {"450 nm": 44, "550 nm": 53, "633 nm": 59, "650 nm": 60}, "permittivity_at_633_nm": {"ε1": -3.7, "ε2": 19}, "dip_in_reflectance": {"wavelength_nm": 460, "reflectance_percent": 43}, "interband_ε2": {"0.5 eV": 93, "0.75 eV": 42, "1 eV": 35, "1.25 eV": 34, "1.5 eV": 33, "2 eV": 18, "3 eV": 21, "5 eV": 8.9}, "plasmonic_quality_−ε1/ε2_at_633_nm": 0.19, "colour_CIELAB": {"L*": 77, "a*": 5, "b*": 7, "C*": 9}, "sunlight_absorbed_by_an_opaque_piece_percent": 40, "daylight_through_a_10_nm_film_percent": 27, "width_of_hyperbolic_range_eV": 0.0, "absorption_of_a_small_sphere_in_water_um2_per_um3": {"400 to 700 nm": 13, "700 to 1350 nm": 4.5}, "mean_interband_ε2_from_800_to_2500_nm": 42}, "ground_state": {"method": "r²SCAN", "program": "dft", "energy_above_hull_meV_per_atom": 13, "magnetic_order": "antiferromagnetic"}, "notes_on_the_results": {"notes": ["The free electrons' plasma energy is 2.99 eV (3.1 across c and 2.8 along c). The plasmon is given for light polarised across c, where the crystal conducts best. That polarisation's ε₁ first rises through zero at 2.39 eV, but with an ε₂ of 11 that is too damped to count as a plasmon. The lowest zero that is sharp, or has little loss, is the plasmon at 15.61 eV.", "Up to 8 eV, the mean ε₂ of the transitions between bands has a local peak of 21 at 3.1 eV. For light polarised across c, the ε₂ of the transitions between bands is already over 1 at 0.3 eV, the lowest energy that is looked at, so no onset is given. A clear window, in which it stays under 1 just above the plasmon, is looked for only where the plasmon lies under 5 eV.", "At 633 nm, by axis, ε is −8.7 + 19i across c and 6.2 + 21i along c. Depending on the polarisation, it reflects 63% across c and 50% along c, a contrast of 13 points.", "Between 0.5 and 5 eV, a small sphere of it in water absorbs with its most prominent peak at 2.37 eV, where its cross-section for each volume is 18 μm² per μm³ and ε is −0.45 + 11i for the polarisation that absorbs most. By 5 eV that cross-section has risen further, to 49. The sphere's plasmon needs ε₁ near −3.5 and a small ε₂.", "From 1.64 eV to 2.38 eV, ε₁ is negative for one polarisation and positive for another, and that is the widest of several such stretches. But to count as hyperbolic it has to be larger in size than ε₂ in both, and no such range is 0.05 eV wide. Within that stretch it comes nearest at 2.00 eV, where ε is −7.8 + 17i across c and 6.8 + 21i along c."]}, "run_times": {"this_property": ["r²SCAN single point with independent-particle optics (8 atoms, 768 k-points, 384-point k-mesh for the optics, 133 bands, k·p interpolation between the k-points, spin-polarised): 2.3 min on 4 vCPUs (AMD EPYC)."]}}